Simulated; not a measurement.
{"formula": "Cu6FeGeS8", "space_group": "F-43m", "property": "Bader charges", "method": {"name": "r²SCAN, with Bader's analysis of the density", "program": "our DFT code", "known_error": "In our tests on over 100 crystals, our DFT code's and VASP's mean charges of an element differed by 0.01 e in the median, and by about 0.3 e at most, in perchlorates, where our DFT code's match a calculation with all the electrons."}, "notes": ["A Bader charge is not an oxidation state: in a salt it's usually smaller, and in an alloy it also counts how the atoms share the space.", "Our own script averages the atoms' charges, and gives any maximum of the density on a bond between two like atoms of a non-metal or metalloid to those atoms.", "Electrons between the atoms, as in an electride, count as an atom's unless the density has a maximum there.", "The remaining notes are on the crystal's structure and ground state.", "Without a U, r²SCAN can turn an insulating sulfide or selenide with moments into a metal, as r²SCAN did GaV₄S₈ in our tests, though most such metals had no gap in HSE06 either.", "r²SCAN can give a metal moments that are too large, or that the real one lacks, and can choose the wrong order."], "values": {"mean_charges_e": {"Cu": 0.62, "Fe": 1.15, "Ge": 1.36, "S": -0.78}, "mean_basin_volumes_Å3": {"Cu": 13.0, "Fe": 11.7, "Ge": 13.2, "S": 22.7}}, "structure": {"cell": {"a": 10.447}, "sites": [["Cu", "24f", 0.2455, 0, 0], ["Fe", "4c", 0.25, 0.25, 0.25], ["Ge", "4d", 0.75, 0.75, 0.75], ["S", "16e", 0.1268, 0.1268, 0.1268], ["S", "16e", 0.6254, 0.6254, 0.6254]], "relaxed_in": "r²SCAN", "starting_structure": "a calculated one from the Materials Project"}, "ground_state": {"method": "r²SCAN", "program": "our DFT code", "energy_above_hull_meV_per_atom": 6, "magnetic_order": "ferromagnetic"}, "run_times": {"this_property": ["Our DFT code, r²SCAN single point with Bader charges (16 atoms, 9×9×9 k-mesh, spin-polarised): 56 s on 16 vCPUs (AMD EPYC)."]}}